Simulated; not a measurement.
{"material": "amorphous Ge₁₅Sb₁₁Te₄₆Se₂₈", "family": "selector and phase-change alloys", "design": {"base": "Te", "second": "Sb", "second_percent": 11, "third": "Se", "third_percent": 28, "fourth": "Ge", "fourth_percent": 15}, "nominal_atomic_percent": {"Ge": 15.0, "Sb": 11.0, "Se": 28.0, "Te": 46.0}, "method": "One cell of this glass, which learned potentials quenched from the melt and DFT then relaxed. One cell's values scatter about the glass's. The melts were cooled under a load, which was chosen to bring six trial glasses near their measured densities. So fast a quench leaves more disorder than a real glass has, and the composition may really crystallise or unmix. VASP then calculated the cells in r²SCAN+rVV10 at one k-point, without spin. A cell counts as relaxed if no force is over 0.15 eV/Å. A learned potential proposes how the ions follow a strain or a field, and directions in which it slides are pinned. That can leave one cell's modulus a fifth too high. The moduli are Voigt's averages, an upper bound. Neighbours are counted within 0.4 Å of the sum of their covalent radii but not across four-membered rings, and their means are over the atoms. The mean bond length averages each kind of bond's median. The formation energy is from the elements' crystals and molecules, whose runs had their own cutoff and k-meshes, with no correction. The electrons' responses are plain r²SCAN's. The spectrum is of independent electrons on a finer mesh, with the empty bands raised by HSE06's shift. Tauc's line is fitted where α is 100,000 to 400,000 per cm. The index is at 1550 nm, from that spectrum alone. The index leaves out the defects' absorption, below the Tauc gap or under 0.25 eV in r²SCAN. A nearly gapless cell's index can be a fifth from the others'.", "check_against_measurements": {"summary": "Against measurements on chalcogenide films and glasses, this method's mean error, and its root-mean-square error in a change, were: density 3% low and 4% (32 cases, and 1 with no value); Young's modulus 14% low and 20% (32 cases); index 7% high and 11% (18 cases); dielectric constant κ 4% high and 24% (8 cases, and 2 with no value); Tauc gap 22% low and 29% (27 cases). Over amorphous materials of all sorts, they were 1% high and 2% for 50 bond lengths, and 1% high and 13% for 53 coordination numbers. Between like materials the Tauc gap did no better than predicting no change. There were too few cases to judge dielectric constant κ. No formation energy or thermal conductivity was compared.", "properties": {"density": {"bar": "met", "least_change_taken_as_resolved": "10%"}, "Young's modulus": {"bar": "missed, with an error in a change of 20%, against a bar of 13% and 44% for predicting no change", "least_change_taken_as_resolved": "22%"}, "refractive index": {"bar": "missed, with an error in a change of 11%, against a bar of 3.5% and 22% for predicting no change", "least_change_taken_as_resolved": "13%"}, "mean bond length": {"bar": "missed, with an error in a change of 2.7% among films, against a bar of 2% and 22% for predicting no change", "least_change_taken_as_resolved": "4%"}, "mean coordination number": {"bar": "missed, with an error in a change of 13% (15% among films), against a bar of 10% and 69% for predicting no change", "least_change_taken_as_resolved": "17%"}}, "failed": {"Tauc gap, between like materials": "an error in a change of 29%, against a bar of 9% and 24% for predicting no change"}}, "atoms_in_the_cell": {"Ge": 15, "Sb": 12, "Se": 29, "Te": 47}, "density_g_per_cm3": 5.18, "youngs_modulus_gpa": 19.407, "mean_coordination": 2.505, "mean_bond_length_angstrom": 2.64, "formation_energy_ev_per_atom": -0.042, "static_dielectric_constant": 24.078, "refractive_index": 3.902, "tauc_gap_ev": 0.767, "bulk_modulus_gpa": 15.913, "shear_modulus_gpa": 7.483, "electronic_dielectric_constant": 13.124, "hse06_gap_between_levels_at_gamma_ev": 0.84, "failures": [], "structure_from_the_learned_potential": {"cubic_cell_side_angstrom": 15.124, "positions_angstrom": {"Ge": [[10.825, 2.999, 2.397], [12.133, 4.422, 4.749], [3.998, 2.328, 7.261], [2.483, 10.813, 3.437], [0.245, 0.313, 13.677], [4.24, 5.66, 6.02], [3.39, 7.144, 9.196], [14.115, 1.552, 3.331], [6.141, 3.531, 13.778], [2.778, 7.651, 5.734], [13.418, 1.334, 11.453], [6.325, 5.714, 11.654], [9.695, 2.307, 14.09], [11.594, 8.607, 11.085], [0.047, 8.012, 10.416]], "Sb": [[6.726, 0.359, 6.535], [14.181, 11.422, 1.48], [12.066, 1.652, 8.383], [12.781, 6.467, 8.403], [8.757, 14.19, 3.7], [2.21, 14.947, 9.73], [9.262, 3.384, 10.454], [12.377, 14.229, 5.401], [2.863, 14.494, 0.744], [10.345, 10.79, 14.98], [14.072, 9.035, 5.123], [6.028, 11.238, 3.206]], "Se": [[0.0, 14.251, 0.545], [14.201, 8.767, 8.407], [4.948, 5.615, 8.294], [14.022, 2.296, 13.539], [10.071, 3.187, 4.645], [8.887, 3.094, 1.07], [14.221, 2.591, 9.642], [7.665, 1.892, 12.904], [4.99, 2.894, 0.585], [13.341, 7.005, 11.619], [3.894, 12.733, 3.596], [2.832, 3.787, 5.746], [1.43, 6.056, 10.051], [6.314, 2.764, 7.567], [14.482, 14.345, 11.749], [1.715, 10.716, 1.204], [10.718, 4.017, 8.394], [12.047, 0.99, 2.22], [7.066, 5.726, 13.917], [2.879, 2.319, 9.339], [10.645, 7.783, 9.052], [2.575, 0.785, 13.645], [4.819, 3.868, 11.785], [3.87, 0.266, 6.131], [8.04, 5.677, 10.05], [3.84, 8.833, 3.927], [9.555, 0.053, 7.205], [11.206, 0.785, 10.752], [2.831, 8.967, 7.767]], "Te": [[11.743, 6.795, 5.755], [0.816, 11.153, 5.365], [1.032, 9.862, 11.946], [6.01, 9.268, 6.814], [6.308, 13.656, 13.151], [0.3, 7.273, 14.304], [13.493, 13.669, 7.971], [6.939, 11.474, 11.394], [4.014, 11.539, 10.374], [11.374, 12.485, 2.09], [7.531, 12.89, 1.457], [5.815, 0.325, 0.717], [13.98, 2.838, 5.676], [11.949, 11.197, 10.867], [0.653, 2.917, 1.856], [1.39, 7.01, 1.717], [4.89, 7.989, 11.273], [2.643, 6.009, 13.254], [4.344, 10.203, 14.971], [3.906, 6.329, 0.611], [3.564, 12.489, 13.573], [4.368, 13.586, 8.423], [0.475, 6.636, 5.267], [8.389, 6.201, 5.299], [1.2, 11.59, 9.785], [8.8, 13.502, 9.027], [7.422, 12.381, 5.439], [12.532, 4.962, 2.178], [11.551, 11.571, 4.742], [8.376, 9.0, 5.438], [7.006, 8.982, 9.413], [9.266, 13.463, 12.882], [11.019, 4.12, 12.678], [0.882, 14.697, 7.228], [6.005, 5.582, 4.115], [10.862, 15.106, 14.426], [9.739, 8.183, 12.884], [2.726, 1.469, 2.824], [10.844, 6.527, 14.853], [14.859, 14.254, 3.969], [7.423, 8.391, 1.461], [7.009, 9.757, 14.018], [10.2, 8.547, 1.782], [7.05, 1.285, 3.9], [13.047, 10.521, 14.118], [10.229, 11.196, 8.585], [13.612, 8.686, 2.343]]}}, "structure_relaxed_by_dft": {"cubic_cell_side_angstrom": 15.146, "positions_angstrom": {"Ge": [[10.753, 3.077, 2.519], [12.223, 4.435, 4.85], [3.965, 2.389, 7.192], [2.487, 10.754, 3.294], [0.161, 0.217, 13.745], [4.25, 5.682, 5.935], [3.35, 7.213, 9.149], [14.02, 1.554, 3.523], [6.187, 3.399, 13.662], [2.789, 7.66, 5.64], [13.372, 1.183, 11.493], [6.299, 5.628, 11.543], [9.744, 2.365, 14.208], [11.545, 8.751, 10.995], [0.007, 8.216, 10.346]], "Sb": [[6.896, 0.473, 6.746], [14.236, 11.597, 1.402], [12.009, 1.64, 8.393], [12.814, 6.588, 8.43], [8.815, 14.138, 3.884], [1.919, 0.146, 9.679], [9.256, 3.444, 10.494], [12.279, 14.035, 5.481], [2.936, 14.485, 0.693], [10.345, 10.975, 15.002], [14.082, 9.021, 4.973], [6.171, 11.184, 3.563]], "Se": [[15.007, 14.299, 0.65], [14.238, 8.882, 8.286], [4.826, 5.593, 8.244], [14.036, 2.25, 13.51], [10.123, 3.219, 4.812], [8.844, 3.18, 1.131], [14.278, 2.323, 9.645], [7.806, 1.743, 12.989], [5.032, 2.85, 0.473], [13.31, 7.181, 11.527], [3.961, 12.612, 3.573], [2.948, 3.74, 5.485], [1.386, 6.225, 10.101], [6.262, 2.871, 7.636], [14.351, 14.193, 11.897], [1.678, 10.788, 1.057], [10.799, 4.028, 8.469], [11.924, 1.02, 2.454], [7.005, 5.639, 13.827], [2.613, 2.605, 9.102], [10.655, 7.923, 8.932], [2.48, 0.728, 13.65], [4.966, 3.641, 11.593], [3.753, 0.205, 6.254], [8.09, 5.764, 10.019], [3.767, 8.723, 3.715], [9.376, 0.238, 7.638], [11.148, 0.767, 10.773], [2.809, 9.017, 7.651]], "Te": [[11.786, 6.83, 5.763], [0.855, 11.131, 5.235], [0.981, 10.037, 11.887], [5.952, 9.158, 6.593], [6.839, 13.369, 13.357], [0.431, 7.318, 14.15], [13.513, 13.407, 7.953], [7.374, 11.366, 11.447], [4.336, 11.667, 10.676], [11.384, 12.739, 1.957], [7.549, 12.827, 1.688], [5.728, 0.333, 0.785], [14.049, 2.861, 5.872], [12.006, 11.327, 10.75], [0.539, 2.875, 2.017], [1.184, 7.039, 1.698], [4.904, 7.959, 11.247], [2.754, 5.974, 13.339], [4.234, 9.858, 14.868], [3.832, 6.293, 0.722], [3.87, 12.305, 13.419], [4.293, 14.087, 8.547], [0.51, 6.614, 5.115], [8.515, 6.2, 5.155], [1.583, 11.773, 9.796], [8.481, 13.449, 9.354], [7.414, 12.48, 5.759], [12.569, 4.918, 2.249], [11.6, 11.425, 4.461], [8.456, 8.996, 5.469], [6.834, 9.025, 9.25], [9.712, 13.456, 12.98], [11.021, 4.169, 12.724], [0.743, 14.706, 7.149], [6.072, 5.566, 4.073], [11.008, 0.084, 14.67], [9.697, 8.298, 12.83], [2.679, 1.351, 2.739], [10.785, 6.67, 14.809], [14.709, 14.224, 4.013], [7.442, 8.209, 1.629], [6.935, 9.347, 14.28], [10.261, 8.572, 1.79], [7.283, 1.347, 4.102], [13.039, 10.684, 14.097], [10.259, 11.514, 8.542], [13.647, 8.703, 2.196]]}}, "run_times": ["melt and quench on a learned NEP in LAMMPS, and an anneal on PET-MAD-S 1.6, 6 runs (97 to 103 atoms): 808 to 1,004 s each on 4 vCPUs (AMD EPYC).", "r²SCAN+rVV10 relaxation in VASP, 6 runs (97 to 103 atoms): 776 to 1,820 s each on 16 vCPUs (AMD EPYC, Intel Xeon).", "r²SCAN response to a field in VASP, 4 runs (97 to 103 atoms): 3,823 to 5,895 s each on 16 vCPUs (AMD EPYC, Intel Xeon).", "r²SCAN+rVV10 force constants in VASP, 3 runs (97 to 103 atoms): 536 to 856 s each on 16 vCPUs (AMD EPYC, Intel Xeon).", "r²SCAN+rVV10 elastic constants in VASP, 6 runs (97 to 103 atoms): 846 to 1,676 s each on 16 vCPUs (AMD EPYC).", "HSE06 levels in VASP, 4 runs (97 to 103 atoms): 220 to 304 s each on 16 vCPUs (AMD EPYC, Intel Xeon).", "r²SCAN optical spectrum in VASP, 4 runs (97 to 103 atoms): 600 to 1,030 s each on 16 vCPUs (AMD EPYC, Intel Xeon)."]}